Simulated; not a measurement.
{"series": "Ions by the loss of Cl from SnMeₙCl2, in the gas", "what_changes": "the number of Me ligands, n", "about": "These values are gathered from the members' own records, and the series may have further members that aren't given here. A pair of members is compared in the methods that have both. The methods disagree on it if two put it in opposite orders, each by more than any stated margin, and it's otherwise too close to tell if one is within that margin. Signs are counted likewise. A percentage is null where the mean size is within the margin. Agreement between methods doesn't show that they're right.", "quantities": [{"quantity": "the threshold at 0 K of dissociative attachment, with the electron on what is lost, in eV", "methods_and_checks": ["A threshold is the least energy that an electron has to bring for the parts at rest, with no barrier or resonance calculated, and a negative one means that the step gives out energy. Single points in PySCF, in a triple-zeta basis with diffuse functions (quadruple zeta for CCSD(T)), on ωB97X-D3(BJ) structures, with a shared spin–orbit shift and, unless the value is vertical, zero-point energy. A member may never have been made. Each ion has the lowest form that any start reached. Other isomers weren't searched for, and may lie lower. Thresholds of attachment aren't checked against measurements."], "members": [{"member": "e⁻ + SnCl2 → SnCl + Cl⁻", "ωB97M-V": 0.33, "PBE0-D3(BJ)": 0.4, "r²SCAN-D4": 0.4, "B2GP-PLYP-D3(BJ)": 0.4, "CCSD(T)": 0.37}, {"member": "e⁻ + SnMeCl2 → SnMeCl + Cl⁻", "ωB97M-V": -1.07, "PBE0-D3(BJ)": -0.93, "r²SCAN-D4": -0.86, "B2GP-PLYP-D3(BJ)": -1.07, "CCSD(T)": -1.08}, {"member": "e⁻ + SnMe2Cl2 → SnMe2Cl + Cl⁻", "ωB97M-V": 0.47, "PBE0-D3(BJ)": 0.48, "r²SCAN-D4": 0.42, "B2GP-PLYP-D3(BJ)": 0.5, "CCSD(T)": 0.54}], "agreement": {"margin": 0.05, "all methods": {"on_each_member's_sign": {"agree": 3, "disagree": 0}, "on_each_pair's_order": {"agree": 2, "disagree": 0, "too_close_to_tell": 1}}, "PBE0-D3(BJ) against ωB97M-V": {"on_each_member's_sign": {"agree": 3, "disagree": 0}, "on_each_pair's_order": {"agree": 3, "disagree": 0}, "mean_difference": 0.0733, "mean_absolute_difference_as_percent_of_the_mean_size": 11.8, "mean_absolute_difference_in_changes_between_members_as_percent_of_their_mean_size": 8.4}, "r²SCAN-D4 against ωB97M-V": {"on_each_member's_sign": {"agree": 3, "disagree": 0}, "on_each_pair's_order": {"agree": 2, "disagree": 0, "too_close_to_tell": 1}, "mean_difference": 0.0767, "mean_absolute_difference_as_percent_of_the_mean_size": 17.6, "mean_absolute_difference_in_changes_between_members_as_percent_of_their_mean_size": 16.9}, "B2GP-PLYP-D3(BJ) against ωB97M-V": {"on_each_member's_sign": {"agree": 3, "disagree": 0}, "on_each_pair's_order": {"agree": 3, "disagree": 0}, "mean_difference": 0.0333, "mean_absolute_difference_as_percent_of_the_mean_size": 5.3, "mean_absolute_difference_in_changes_between_members_as_percent_of_their_mean_size": 4.5}, "CCSD(T) against ωB97M-V": {"on_each_member's_sign": {"agree": 3, "disagree": 0}, "on_each_pair's_order": {"agree": 3, "disagree": 0}, "mean_difference": 0.0333, "mean_absolute_difference_as_percent_of_the_mean_size": 6.4, "mean_absolute_difference_in_changes_between_members_as_percent_of_their_mean_size": 5.2}}}, {"quantity": "the threshold at 0 K of dissociative ionisation, in eV", "methods_and_checks": ["A threshold is the least energy that an electron has to bring for the parts at rest, with no barrier or resonance calculated, and a negative one means that the step gives out energy. Single points in PySCF, in a triple-zeta basis with diffuse functions (quadruple zeta for CCSD(T)), on ωB97X-D3(BJ) structures, with a shared spin–orbit shift and, unless the value is vertical, zero-point energy. A member may never have been made. Each ion has the lowest form that any start reached. Other isomers weren't searched for, and may lie lower. The check that follows covers only the members that are marked as within it. On 16 measured thresholds of dissociative ionisation (of halomethanes, three hydrides and three carbonyls), ωB97M-V is off by a mean of 0.25 eV (2.1%), which passes the limit of 3% that was set beforehand, as do its trends."], "members": [{"member": "e⁻ + SnCl2 → SnCl⁺ + Cl + 2 e⁻", "ωB97M-V": 11.07, "PBE0-D3(BJ)": 11.11, "r²SCAN-D4": 11.21, "B2GP-PLYP-D3(BJ)": 11.03, "CCSD(T)": 11.06}, {"member": "e⁻ + SnMeCl2 → SnMeCl⁺ + Cl + 2 e⁻", "ωB97M-V": 11.06, "PBE0-D3(BJ)": 11.02, "r²SCAN-D4": 11.09, "B2GP-PLYP-D3(BJ)": 10.96, "CCSD(T)": 11.05}], "agreement": {"margin": 0.05, "all methods": {"on_each_member's_sign": {"agree": 2, "disagree": 0}, "on_each_pair's_order": {"agree": 0, "disagree": 0, "too_close_to_tell": 1}}, "PBE0-D3(BJ) against ωB97M-V": {"on_each_member's_sign": {"agree": 2, "disagree": 0}, "on_each_pair's_order": {"agree": 0, "disagree": 0, "too_close_to_tell": 1}, "mean_difference": 0.0, "mean_absolute_difference_as_percent_of_the_mean_size": 0.4, "mean_absolute_difference_in_changes_between_members_as_percent_of_their_mean_size": null}, "r²SCAN-D4 against ωB97M-V": {"on_each_member's_sign": {"agree": 2, "disagree": 0}, "on_each_pair's_order": {"agree": 0, "disagree": 0, "too_close_to_tell": 1}, "mean_difference": 0.085, "mean_absolute_difference_as_percent_of_the_mean_size": 0.8, "mean_absolute_difference_in_changes_between_members_as_percent_of_their_mean_size": null}, "B2GP-PLYP-D3(BJ) against ωB97M-V": {"on_each_member's_sign": {"agree": 2, "disagree": 0}, "on_each_pair's_order": {"agree": 0, "disagree": 0, "too_close_to_tell": 1}, "mean_difference": -0.07, "mean_absolute_difference_as_percent_of_the_mean_size": 0.6, "mean_absolute_difference_in_changes_between_members_as_percent_of_their_mean_size": null}, "CCSD(T) against ωB97M-V": {"on_each_member's_sign": {"agree": 2, "disagree": 0}, "on_each_pair's_order": {"agree": 0, "disagree": 0, "too_close_to_tell": 1}, "mean_difference": -0.01, "mean_absolute_difference_as_percent_of_the_mean_size": 0.1, "mean_absolute_difference_in_changes_between_members_as_percent_of_their_mean_size": null}}}, {"quantity": "the threshold at 0 K of dissociative attachment, with the electron on what remains, in eV", "methods_and_checks": ["A threshold is the least energy that an electron has to bring for the parts at rest, with no barrier or resonance calculated, and a negative one means that the step gives out energy. Single points in PySCF, in a triple-zeta basis with diffuse functions (quadruple zeta for CCSD(T)), on ωB97X-D3(BJ) structures, with a shared spin–orbit shift and, unless the value is vertical, zero-point energy. A member may never have been made. Each ion has the lowest form that any start reached. Other isomers weren't searched for, and may lie lower. Thresholds of attachment aren't checked against measurements."], "members": [{"member": "e⁻ + SnCl2 → SnCl⁻ + Cl", "ωB97M-V": 2.61, "PBE0-D3(BJ)": 2.54, "r²SCAN-D4": 2.52, "B2GP-PLYP-D3(BJ)": 2.6, "CCSD(T)": 2.53}, {"member": "e⁻ + SnMeCl2 → SnMeCl⁻ + Cl", "ωB97M-V": 1.34, "PBE0-D3(BJ)": 1.38, "r²SCAN-D4": 1.43, "B2GP-PLYP-D3(BJ)": 1.29, "CCSD(T)": 1.25}], "agreement": {"margin": 0.05, "all methods": {"on_each_member's_sign": {"agree": 2, "disagree": 0}, "on_each_pair's_order": {"agree": 1, "disagree": 0}}, "PBE0-D3(BJ) against ωB97M-V": {"on_each_member's_sign": {"agree": 2, "disagree": 0}, "on_each_pair's_order": {"agree": 1, "disagree": 0}, "mean_difference": -0.015, "mean_absolute_difference_as_percent_of_the_mean_size": 2.8, "mean_absolute_difference_in_changes_between_members_as_percent_of_their_mean_size": 8.7}, "r²SCAN-D4 against ωB97M-V": {"on_each_member's_sign": {"agree": 2, "disagree": 0}, "on_each_pair's_order": {"agree": 1, "disagree": 0}, "mean_difference": 0.0, "mean_absolute_difference_as_percent_of_the_mean_size": 4.6, "mean_absolute_difference_in_changes_between_members_as_percent_of_their_mean_size": 14.2}, "B2GP-PLYP-D3(BJ) against ωB97M-V": {"on_each_member's_sign": {"agree": 2, "disagree": 0}, "on_each_pair's_order": {"agree": 1, "disagree": 0}, "mean_difference": -0.03, "mean_absolute_difference_as_percent_of_the_mean_size": 1.5, "mean_absolute_difference_in_changes_between_members_as_percent_of_their_mean_size": 3.1}, "CCSD(T) against ωB97M-V": {"on_each_member's_sign": {"agree": 2, "disagree": 0}, "on_each_pair's_order": {"agree": 1, "disagree": 0}, "mean_difference": -0.085, "mean_absolute_difference_as_percent_of_the_mean_size": 4.3, "mean_absolute_difference_in_changes_between_members_as_percent_of_their_mean_size": 0.8}}}]}